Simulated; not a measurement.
{"formula": "Ti3V3Pt2", "space_group": "R32", "property": "magnetic moments under pressure", "method": {"name": "r²SCAN, from cells of slightly less and more volume with the shape and atoms relaxed, at 0 K", "program": "dft", "known_error": "In our tests of r²SCAN on three strongly magnetic metals, the net moment's fall with pressure was within 12% of the measured one in two of them, but three times too small in YFe₂, and in 29 crystals whose d ln m/d ln V was 1 or more, another meta-GGA found no magnetic order in half, and typically differed by a factor of two in the rest."}, "notes": ["The values leave out spin–orbit coupling."], "caution": "The crystal's structure or ground state is in some doubt; see the notes after the results.", "structure": {"cell": {"a": 6.936, "c": 8.501}, "sites": [["Ti", "9d", 0.2516, 0, 0], ["V", "9e", 0.752, 0, 0.5], ["Pt", "6c", 0, 0, 0.25]], "relaxed_in": "r²SCAN", "starting_structure": "a calculated one from the Open Quantum Materials Database"}, "values": {"log_moment_slope_with_log_volume": 8.48, "hydrostatic_bulk_modulus_GPa": 181}, "ground_state": {"method": "r²SCAN", "program": "dft", "energy_above_hull_meV_per_atom": 0, "magnetic_order": "antiferromagnetic"}, "notes_on_the_results": {"notes": ["With 2% less and more volume (steps of 0.02 in ln V), and the shape and atoms relaxed, in the same magnetic order, the pressure changes by +3.77 and −3.47 GPa, which is a bulk modulus of 181 GPa. Each 1% of volume changes a by 0.33% and c by 0.34%.", "The integral of the spin density's size, which is 0.33 μB per atom, changes by −18.17% when squeezed and by +15.74% when stretched, so d ln m/d ln V is 8.48.", "The remaining notes are on the crystal's structure and ground state.", "Only some starts reach its moments, and DFT often gives such a metal moments that the real one lacks, so this one's may not be real.", "In its magnetic order, a distortion strains the crystal by up to 0.4%, which is averaged out in the structure that is given."]}, "run_times": {"this_property": ["r²SCAN relaxation in a fixed cell, 7 runs (16 atoms, 350 k-points, spin-polarised): from 78 s (2 steps) to 2.2 min (3 steps) on 16 vCPUs (AMD EPYC), summing to 13 min."]}}